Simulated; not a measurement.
{"formula": "SnWO4", "space_group": "Cmmm", "property": "refractive index and optical absorption", "method": {"name": "r²SCAN by independent particles, moved to HSE06's gap, without excitons, local fields, phonons or spin–orbit coupling", "program": "dft", "known_error": "We have no test on magnets, and in our tests on 54 other crystals with direct gaps over 1.2 eV, it missed the refractive index measured below the gap by 3% on average."}, "notes": ["Spin–orbit coupling, which is left out, may change the gap and this spectrum.", "The onsets share the error of HSE06's gap. We have no test on such magnets, and in our tests on 44 magnetic insulators of 3d metals HSE06 missed the measured gap by 0.7 eV on average.", "The remaining notes are on the crystal's structure and ground state.", "The ground state's two gaps alone don't show whether spin–orbit coupling has inverted the bands.", "r²SCAN can choose the wrong magnetic order, or give one to a crystal that really has none."], "caution": "Some of these results are doubtful; see the notes after them.", "values": {"refractive_index_at_long_wavelengths": 2.51, "electronic_permittivity": 6.28, "refractive_index_at_589_nm": 2.72, "refractive_index_at_589_nm_by_polarisation": {"along a": 2.23, "along b": 2.45, "along c": 3.35}, "birefringence_at_long_wavelengths": 0.705, "birefringence_at_589_nm": 1.121, "abbe_number": null, "onset_of_direct_absorption_at_1_per_μm_eV": 1.58, "onset_above_band_gap_eV": 0.37, "onset_of_direct_absorption_at_10_per_μm_eV": 2.56, "direct_absorption_at_589_nm_per_μm": 2.7, "efficiency_of_an_ideal_solar_cell_0.5_μm_thick_by_direct_absorption_percent": 23.3}, "structure": {"cell": {"a": 7.02, "b": 6.753, "c": 5.949}, "sites": [["Sn", "2a", 0, 0, 0], ["Sn", "2d", 0, 0, 0.5], ["W", "4l", 0, 0.5, 0.2796], ["O", "4g", 0.3085, 0, 0], ["O", "4h", 0.2834, 0, 0.5], ["O", "8n", 0, 0.2068, 0.253]], "relaxed_in": "r²SCAN", "starting_structure": "a calculated one from the Alexandria database"}, "ground_state": {"method": "r²SCAN", "program": "dft", "energy_above_hull_meV_per_atom": 181, "magnetic_order": "antiferromagnetic"}, "notes_on_the_results": {"notes": ["Every transition is moved up by 1.11 eV, which makes the least direct gap 1.34 eV, as in HSE06. The band gap in HSE06 is 1.20 eV, and without phonons nothing is absorbed between the two.", "The transition across r²SCAN's least direct gap is forbidden or nearly so: its Kane energy 2|p|²/m is under 0.01 eV. The first transition at that point whose mean Kane energy is 1 eV or more lies 2.52 eV higher.", "Some polarisation reaches 1 per μm at 1.43 eV, and at 1.68 eV all of them do, a spread of 0.25 eV. By axis, it is first reached at 1.43 eV along a, 1.68 eV along b and 1.58 eV along c.", "Up to 8 eV, the mean ε₂, smoothed, has 5 peaks, of which the lowest in energy and the most prominent are 1.2 at 1.8 eV, 6.5 at 2.8 eV, 6.4 at 5.3 eV and 5.5 at 6.1 eV.", "Light of 589 nm lies above the direct gap, so the index there is the real part of a complex one, which we haven't tested and which can change fast with the wavelength. The mean index rises by 0.5078 from 656 to 486 nm, for an Abbe number of 3.4, which doesn't count, since the crystal absorbs at or near those wavelengths.", "Sunlight (AM1.5G) offers 39.9 mA/cm² above the band gap of 1.20 eV, of which a film 500 nm thick on a mirror, with no reflection at its front, absorbs 28.1 by direct transitions. With only the radiative loss of a perfect absorber with that gap, a film's efficiency would be 23.3%. That is as uncertain as the absorption near the edge.", "The shift exceeds the gap that it corrects, so the strength of the absorption near the edge is uncertain. Where that absorption is strong, the index is uncertain too, even at long wavelengths. In a magnet one shift for all transitions is crude, and those within an ion's own shell, which colour many such crystals, are missing. If p, d or f levels of W form a band edge, spin–orbit coupling mixes them, which can brighten a weak or forbidden transition, though not one that parity forbids, and can shrink the spread between polarisations.", "HSE06 can hold up moments and open a false gap in a compound of a 4d or 5d metal that is really a metal, as many ruthenates and molybdates are.", "The remaining notes are on the crystal's structure and ground state.", "The crystal's relaxation began in space group Cmmm with 6 atoms in the primitive cell, and didn't keep that symmetry.", "Another structure of this formula, a measured one (COD 9007595) in space group Pnna, lies 179 meV per atom below the crystal.", "Against the structure on which the magnetic orders were first compared, the lowest one's relaxation strains the crystal by up to 3.0% and shifts atoms by up to 0.18 Å.", "In r²SCAN, a gap as narrow as this crystal's is often half the real one, or less."]}, "run_times": {"this_property": ["HSE06 single point with band energies (24 atoms, 3×3×3 k-mesh, bands at 6 k-points, spin-polarised): 48 s on 16 vCPUs (AMD EPYC).", "r²SCAN single point with independent-particle optics, 2 runs (24 atoms, 300 k-points, spin-polarised): 44 s (1 k-point for the optics, 48 empty bands) and 14 min (85 empty bands) on 16 vCPUs (AMD EPYC).", "Together these used 4.2 vCPU-hours."]}}